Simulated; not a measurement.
{"formula": "BaAcBS4", "space_group": "P2_1/m", "property": "Bader charges", "method": {"name": "r²SCAN, with Bader's analysis of the density", "program": "our DFT code", "known_error": "In our tests on over 100 crystals, our DFT code's and VASP's mean charges of an element differed by 0.01 e in the median, and by about 0.3 e at most, in perchlorates, where our DFT code's match a calculation with all the electrons."}, "notes": ["A Bader charge is not an oxidation state: in a salt it's usually smaller, and in an alloy it also counts how the atoms share the space.", "Our own script averages the atoms' charges, and gives any maximum of the density on a bond between two like atoms of a non-metal or metalloid to those atoms.", "The values leave out spin–orbit coupling.", "The remaining notes are on the crystal's structure and ground state.", "The gap in r²SCAN is typically 20 to 30% too narrow, by our tests."], "values": {"mean_charges_e": {"Ba": 1.53, "Ac": 2.08, "B": 1.55, "S": -1.29}, "mean_basin_volumes_Å3": {"Ba": 27.4, "Ac": 23.4, "B": 4.0, "S": 28.8}}, "structure": {"cell": {"a": 6.27, "b": 6.53, "c": 8.736, "beta": 108.28}, "sites": [["Ba", "2e", 0.203, 0.25, 0.4242], ["Ac", "2e", 0.2798, 0.25, 0.9561], ["B", "2e", 0.6933, 0.25, 0.7912], ["S", "2e", 0.8425, 0.25, 0.0316], ["S", "2e", 0.8933, 0.25, 0.6594], ["S", "4f", 0.496, 0.5102, 0.2562]], "relaxed_in": "r²SCAN", "starting_structure": "a calculated one from the Alexandria database"}, "ground_state": {"method": "r²SCAN", "program": "our DFT code", "energy_above_hull_meV_per_atom": 9, "magnetic_order": "none"}, "run_times": {"this_property": ["Our DFT code, r²SCAN single point with Bader charges (14 atoms, 120 k-points): 16 s on 16 vCPUs (Intel Xeon)."]}}